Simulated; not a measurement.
{"formula": "Ti3Sn7O20", "space_group": "Cmmm", "property": "point defect", "of": {"defect": "interstitial H"}, "method": {"name": "r²SCAN supercell at one k-point, searched from several starting structures in PBEsol, corrected for its size, and set against HSE06's band edges", "program": "VASP 6.6.1, with our DFT code for the band edges and the permittivity, and pydefect 0.10.1 for the correction", "known_error": "This sort of defect wasn't checked systematically, but donors' levels deeper than 0.1 eV were 0.4 eV from measured ones on average, and anion vacancies' 0.6 eV; formation energies were 0.5 eV off for Schottky and Frenkel pairs, nearly all in halides, and a like calculation of neutral oxygen vacancies was 0.8 eV off."}, "notes": ["Charges from +1 to −1 were calculated, in a supercell of 120 atoms whose images lie 9.4 Å apart. There, at one mean-value k-point, away from Γ, VASP relaxed eleven defect structures with PBEsol, and then, with r²SCAN, the best at each charge that the defect held. A relaxation stops, often at its first step in the second functional, once it is predicted to gain under 4 meV more in the first or 8 meV in the second, and that gain is counted. One that runs out of steps may have up to 50 meV left. The size correction (after Kumagai and Oba) uses a static permittivity of 20 to 23 by axis.", "Only its likeliest places were calculated, so a lower one may have been missed. Only the nearest neighbours are listed, so longer bonds may be left out. In such a compound of Ti, HSE06's gap may be too wide as well as too narrow, and the levels' depths err with it. The edges' error also passes into the formation energies of charged states, and of those with a shallow or localised carrier.", "The remaining notes are on the crystal's structure and ground state.", "The gap in r²SCAN is typically 20 to 30% too narrow, by our tests."], "caution": "Some of these results are doubtful; see the notes after them.", "structure": {"cell": {"a": 6.657, "b": 6.662, "c": 15.678}, "sites": [["Ti", "2a", 0, 0, 0], ["Ti", "4l", 0, 0.5, 0.2995], ["Sn", "2c", 0.5, 0, 0.5], ["Sn", "4k", 0, 0, 0.1993], ["Sn", "4k", 0, 0, 0.3975], ["Sn", "4l", 0, 0.5, 0.0995], ["O", "4h", 0.1942, 0, 0.5], ["O", "4i", 0, 0.2972, 0], ["O", "8n", 0, 0.3088, 0.2032], ["O", "8n", 0, 0.3092, 0.3955], ["O", "8o", 0.1912, 0, 0.0959], ["O", "8o", 0.2029, 0, 0.2987]], "relaxed_in": "r²SCAN", "starting_structure": "a calculated one from the Materials Project"}, "values": {"host_band_gap_eV": 3.7, "stable_charges": [1, 0], "further_charges_may_be_stable": true, "transition_levels": [{"charges": "+1/0", "above_valence_band_eV": 3.18, "below_conduction_band_eV": 0.52, "kind": "electron localised at the defect"}], "formation_energy_with_fermi_level_at_valence_band_top_eV": {"+1": -2.04, "0": 1.15}, "formation_energy_with_fermi_level_in_mid_gap_eV": -0.18, "growth_for_these_energies": {"favours_the_defect": "most", "chemical_potentials_from_elements_at_0_K_eV": {"H": -0.71}, "in_equilibrium_with": ["H₂ gas at 1000 K and 1 bar"]}, "unpaired_electrons": {"+1": 0, "0": 1}, "capture_of_a_carrier": {"charge_before": 0, "captures": "hole", "zero_phonon_line_eV": 3.18, "relaxation_energy_eV": 0.7, "mean_phonon_energy_meV": 82, "huang_rhys_factor": 8.5, "classical_barrier_to_nonradiative_capture_eV": 2.2, "emission_peak_if_radiative_eV": 2.48, "emission_width_at_300_K_eV": 0.59}}, "ground_state": {"method": "r²SCAN", "program": "our DFT code", "energy_above_hull_meV_per_atom": 30, "magnetic_order": "none"}, "notes_on_the_results": {"notes": ["Aligned by the mean electrostatic potential, HSE06's valence-band top lies 0.82 eV below r²SCAN's, and its conduction-band bottom 0.52 eV above r²SCAN's, whose gap is 2.37 eV with the supercell's settings. These values leave out spin–orbit coupling, which hardly changes the ground state's gap. Unless it is said below, a deep level stays put while those edges move, so its depth changes by that edge's shift.", "At the level (+1/0) the electron is localised on a single Ti (one with 6 O neighbours). Its energy is taken from the orbital that it fills, in the distorted cell with that orbital empty, since r²SCAN would spread it out, and moves with the conduction-band bottom from r²SCAN to HSE06. It isn't known whether the defect can turn negative, since no starting structure put a second electron into the first one's distortion.", "At a charge of +1, it has 1 O at 1.00 Å. At a charge of 0 the defect has the localised electron. 87% of its orbital is on one Ti. The Ti's 6 bonds to O, of 1.93 to 2.03 Å, lengthen by between 0.01 and 0.09 Å.", "At a charge of 0 the defect can capture a hole from the valence-band top, which frees 3.18 eV. The atoms then move, by 1.0 amu^½ Å in mass-weighted distance, and give 0.70 eV to phonons, so the emission peaks at 2.48 eV. Of that relaxation, 0.25 eV is the correction for the cell's size, mostly for the ions' polarisation beyond it. The motion and its forces are only those within the cell. By the forces that set off that motion, the phonons' mean energy is 82 meV, and so the Huang–Rhys factor is 8.5. That makes the band 0.57 eV wide at half its height in the cold, and 0.59 eV at 300 K. The two states' parabolas cross 2.2 eV up, which is the classical barrier to capture without light. Any error in HSE06's gap passes into these energies. Stiff modes rule the phonons' mean energy, so the Huang–Rhys factor is a lower bound. The hole is taken from its band's edge, though by this method it first traps itself in this crystal, by 0.29 eV, which would lower the zero-phonon line by as much. In our tests in GaN, this method's emission peaks were 0.15 to 0.9 eV too low.", "By this method an electron also traps itself in the perfect crystal, by 0.29 eV, so no more than the rest of its depth binds it to the defect.", "With the Fermi level at the valence-band top, the formation energy is 6.32 eV at a charge of −1. By these runs that charge is never stable, and in a larger cell the defect may not keep it.", "H₂ is taken as no richer than at 1000 K and 1 bar, and all else is at 0 K. Steam and hydrogen's other gaseous compounds are counted only as solids at 0 K, so in a crystal that hydrogen reduces easily the true formation energy is higher. With the Fermi level less than 2.04 eV above the valence-band top its energy is below zero, so it would form until it had pushed the Fermi level back."]}, "run_times": {"this_property": ["Our DFT code, r²SCAN single point (30 atoms, 32 k-points): 15 s on 4 vCPUs (Intel Xeon 6975P-C).", "Our DFT code, HSE06 single point with band energies (30 atoms, 36 k-points, bands at 2 k-points): 78 s on 16 vCPUs (AMD EPYC 9R45).", "Our DFT code, r²SCAN single point with band energies (30 atoms, 50 k-points, bands at 4 k-points): 11 s on 4 vCPUs (AMD EPYC 9R45).", "Our DFT code, r²SCAN DFPT Γ-point phonons, permittivity and Born charges with their ground state (30 atoms, 50 k-points, further k-points of its own for the field's response): 5.3 min on 4 vCPUs (AMD EPYC 9R45).", "pydefect, finite-size charge corrections, 16 runs: 2 to 9 s each on 4 vCPUs (AMD EPYC), summing to 57 s.", "Its runs, timed or not, include those on the perfect crystal, and any on an element, but not those behind its hull of competing phases."]}}